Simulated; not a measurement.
{"formula": "Sr2Ag5Zn12", "space_group": "R-3m", "property": "orbital make-up of the electronic states", "method": {"name": "r²SCAN, with Löwdin's projections of the states", "program": "our DFT code", "known_error": "In our tests on 61 crystals, our DFT code and VASP agreed within 0.05 eV on a centre and 1 point on a share nine times in ten, but another choice of orbitals often changes a share by 10 to 60% of itself, and typically moves a centre by 0.1 eV, or by 0.3 for an early metal's d and 0.7 for a metal's p."}, "notes": ["Our DFT code projects the states on free atoms' orbitals, made orthogonal by Löwdin's method, and our own script averages over energy, so counts and shares are approximate.", "A shell's centre is the mean energy of the middle 80% of its filled states, over all its element's atoms, and its marks are the means around their 10% and 90% points. Its count includes its share of the bonds, so a formally empty shell has one too.", "In our tests against measurement (in arXiv:1505.05245 and arXiv:2007.11150), r²SCAN put the d states of Zn and Cd 1.6 to 3.2 eV too high.", "Energies are from the Fermi level, and states are counted down to −12 eV, or −17 for Zn 3d. A shell may have gaps between its marks, so its centre is a mean and needn't be a level. Weight in a distant band can pull a mark far out, and the centre too.", "Densities of states are of both spins, and are converged to about 5%, except beside narrow peaks and in dips. Those at the Fermi level are averaged over about 0.1 eV, so beside a steep edge they take in its tail.", "The empty d shell of Sr is projected on for the shares, and not for the counts.", "The d shell of Sr is wide enough to take in part of the neighbours' states, so its weight at the Fermi level can be too high."], "caution": "Some of these results are doubtful; see the notes after them.", "values": {"filled_shells": {"Ag 4d": {"electrons_per_atom": 9.9, "centre_eV": -5.27, "lower_mark_eV": -6.7, "upper_mark_eV": -4.0}, "Zn 3d": {"electrons_per_atom": 10.0, "centre_eV": -7.53, "lower_mark_eV": -8.0, "upper_mark_eV": -7.0}}, "states_at_the_fermi_level_per_eV_per_atom": 0.38, "mean_states_per_eV_per_atom_in_ranges_from_the_fermi_level": {"−1.5 to 0 eV": 0.34, "−0.3 to 0 eV": 0.38, "0 to 0.3 eV": 0.29, "0 to 1.5 eV": 0.28}, "shares_at_the_fermi_level_percent": {"Sr 4d": 29, "Ag 4d": 3, "Zn 3d": 1, "the rest": 67}, "states_at_the_fermi_level_per_eV_per_atom_of_its_element": {"Sr 4d": 1.04, "Ag 4d": 0.044, "Zn 3d": 0.007}}, "structure": {"cell": {"a": 9.319, "c": 13.387}, "sites": [["Sr", "6c", 0, 0, 0.3417], ["Ag", "6c", 0, 0, 0.1024], ["Ag", "9d", 0.5, 0, 0.5], ["Zn", "18f", 0.2921, 0, 0], ["Zn", "18h", 0.1632, 0.8368, 0.4898]], "relaxed_in": "r²SCAN", "starting_structure": "a calculated one from the Alexandria database"}, "ground_state": {"method": "r²SCAN", "program": "our DFT code", "energy_above_hull_meV_per_atom": 55, "magnetic_order": "none"}, "notes_on_the_results": {"notes": ["Within 1.5 eV of the Fermi level the density of states, per eV and atom and averaged over about 0.1 eV, is highest (0.39) at −0.05 eV. Within 1.5 eV of the Fermi level it is lowest (0.19) at +1.45 eV.", "The rest of the states lies in shells that aren't named, such as most elements' outer s, or in no orbital, as between the atoms. At the Fermi level it is so large that the named shells are a poor description. Most metals' empty p shells aren't projected on, so their neighbours' counts and shares take in part of that weight."]}, "run_times": {"this_property": ["Our DFT code, r²SCAN single point with density of states, 2 runs (19 atoms, 5×5×5 k-mesh, 10×10×10 k-mesh for the density of states): 68 to 73 s each on 16 vCPUs (Intel Xeon).", "Of these, the runs added for the analysis of the shells (methods run: r²SCAN) used 18 vCPU-minutes.", "Of these, the runs added for the analysis of the Fermi level (methods run: r²SCAN) used 19 vCPU-minutes.", "A calculation may also rest on runs that weren't added for it."]}}